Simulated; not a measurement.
{"fragment": "SiCl2F", "formula": "SiCl2F", "face": "NiSi(111)", "about": "Part of a network of reactions for the thermal atomic layer deposition of NiSi on itself. The slab was cut from the crystal at rev-vdW-DF2's lattice (a = 5.156, b = 3.364, c = 5.600 Å), and is 8.2 Å thick, with its lowest 57% of atoms held and Ni and Si outermost. In rev-vdW-DF2 it had the lowest surface energy, by only 1 to 3%, of 39 endings of 9 low-index faces that aren't polar, each in its smallest cell, at chemical potentials midway between those of the film's equilibria with its two neighbouring solids. In rev-vdW-DF2's tests of this slab with Cl, CO and an adatom, a finer k-mesh than the energies' moved an energy of adsorption by up to 0.01 eV (0.8%), a wider cell (where the site was the same) by 0.009 eV (0.7%), and more held layers by 0.03 eV (2.3%), where the percentages are of those energies' mean size.", "method": "Plane-wave PAW DFT. rev-vdW-DF2 made the structures and vibrations, from starts that learned potentials proposed, and r²SCAN+rVV10, optB88-vdW and RPBE are single points on those structures. optB88-vdW is close kin to rev-vdW-DF2, so their agreement shows little, and RPBE has no dispersion, so it binds large fragments too weakly. A star marks what is adsorbed. Each fragment is alone in its cell on a clean face, where a film that grows is crowded and rough. Energies are electronic, with no zero-point energy unless they say so. The slab is Ni42Si48, with its lowest 51 atoms held, in a cell of 1.16 nm² by 25 Å, with a dipole correction. Its k-mesh is 2×2 shifted for structures and 3×3 shifted for energies, which are extrapolated from a Gaussian smearing of 0.2 eV. Each energy had a search for lower electronic states. rev-vdW-DF2's also tested for a magnet, and the other methods have spin only where it found one. Free molecules and solids were relaxed in rev-vdW-DF2 too, in cells and meshes of their own, and each method has one cutoff for them and the slab. Atoms count as bonded within 1.22 times the sum of their covalent radii plus 0.1 Å, and hollows of different stacking aren't told apart. Wavenumbers are with the slab held still, so by the reduced mass the stretch of a bond to one of its atoms is too low, by up to about half where that atom is much the lighter.", "search": "The learned potential PET-MAD relaxed 112 starts, which were made by docking it at random sites. It then tried 64 changes to the lowest. Another learned potential relaxed 144 more starts. DFT relaxed 5 of the proposed structures.", "known_errors": ["Against 9 binding energies of H, O and small molecules on Ru, Rh and Ir, derived from measurements, the mean absolute error was 0.33 eV (29% of the mean size) in rev-vdW-DF2, 0.49 (43%) in r²SCAN+rVV10, 0.33 (29%) in optB88-vdW and 0.29 (25%) in RPBE. In rev-vdW-DF2, all of them were too strong. RPBE's error is mostly that of NH₃ and two alkanes, which it binds too weakly or not at all. In rev-vdW-DF2, 7 differences between them of over 0.2 eV (0.61 on average) were 25% off, and 100% had the right sign. So rev-vdW-DF2 missed our pass mark (0.2 eV and 25%, with differences under 50% off and 85% right in sign). Trends between faces are barely tested. No measured case had a halogen, a precursor or a large ligand, or was on Mo or a compound.", "A random 75 early fragments were searched again, about three times as hard and from another seed. In rev-vdW-DF2 that found a state over 0.1 eV lower (3% of a mean formation energy) in 6 of them, by at most 0.8 eV. The larger ones among them had had about 50 to 65 starts on PET-MAD, where later ones have 112."], "first_starts_that_became_something_else_on_PET-MAD": {"SiClF* + Cl*": 10, "SiCl* + Cl* + F*": 3, "SiCl2* + F*": 1}, "formation_energy_eV": {"reaction": "HF(g) + SiH4(g) + 2 HCl(g) → SiCl2F* + 3.5 H2(g)", "rev-vdW-DF2": -3.9, "r²SCAN+rVV10": -4.15, "optB88-vdW": -4.07, "RPBE": -3.0, "range": "1.15 eV, 30% of their mean size (0.25 eV without RPBE)", "signs": "agree"}, "in_rev-vdW-DF2": {"bonded": "Si to 1 Si", "bonds_to_the_slab_Å": {"Si2–Si(s)": [2.35]}, "own_bonds_Å": {"F1–Si2": 1.61, "Si2–Cl3": 2.07, "Si2–Cl4": 2.06}, "bader_charge_e": -0.28, "bader_charges_e": {"F1": -0.86, "Si2": 2.04, "Cl3": -0.74, "Cl4": -0.73}, "work_function_eV": {"clean": 4.92, "with_it": 5.29}, "largest_move_of_a_slab_atom_Å": 0.07, "wavenumbers_cm-1": "19 25 31 99 105 151 180 234 323 506 548 839", "poses_and_their_eV_above_it_on_the_structures_mesh": [["Si to 1 Si", 0.0], ["Si to 1 Ni and 1 Si; Cl to 1 Si", 0.06]], "structure_Å": "F1 0.00 0.00 2.83; Si2 1.03 1.12 2.31; Cl3 0.21 2.94 2.87; Cl4 2.78 0.85 3.36; Si(s) 1.45 1.01 0.01"}, "run_times": ["a search for a fragment's poses with the learned potential PET-MAD (94 atoms): 634 s on 16 vCPUs (AMD EPYC).", "relaxations with a learned potential, and not DFT (94 atoms): 12 s on one shared H100.", "rev-vdW-DF2 relaxation of a slab, 6 runs (90 to 94 atoms): 40 to 197 s each on 16 vCPUs (AMD EPYC).", "rev-vdW-DF2 single point on a slab, with a search for lower electronic states, 3 runs (90 to 94 atoms): 27 to 377 s each on 16 vCPUs (AMD EPYC).", "r²SCAN+rVV10 single point on a slab, with a search for lower electronic states, 2 runs (90 to 94 atoms): 126 to 219 s each on 16 vCPUs (AMD EPYC).", "optB88-vdW single point on a slab, with a search for lower electronic states, 2 runs (90 to 94 atoms): 44 to 72 s each on 16 vCPUs (AMD EPYC).", "RPBE single point on a slab, with a search for lower electronic states, 2 runs (90 to 94 atoms): 29 to 53 s each on 16 vCPUs (AMD EPYC).", "rev-vdW-DF2 force constants of an adsorbate by finite differences in the DFT code (94 atoms): 562 s on 16 vCPUs (Intel Xeon)."]}